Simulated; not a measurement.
{"material": "P6₃/mmc Mo₂GaC(0001) on P-31c Ti₃O(0001)", "family": "joints between two conductors", "design": {"substrate": "Ti3O", "film": "Mo2GaC", "fit": 1}, "method": "One abrupt interface between two stoichiometric slabs in vacuum, at 0 K, with the film strained to the substrate. Each crystal was relaxed beforehand in r²SCAN+rVV10 in VASP. The learned potential PET-MAD ranked its faces and endings, and with D3 chose the arrangement, and but for a ferromagnet set the film's thinning and inner displacements and each slab's far face, which DFT holds as they are. r²SCAN+rVV10 in our DFT code (PAW, 480 eV, dipole correction) relaxed up to 6 Å on each side of the interface, and the same atoms of each slab alone, for up to three pairs of endings. The values are those of the pair with the highest work of separation less what its two cuts cost in the potential.", "check_against_measurements": {"summary": "The works were compared with published values for 30 pairs. The 6 pairs of solid elements, whose values rest on estimated surface energies, were 0.27 J/m² off (root mean square), but the 24 of a metal on a carbide, nitride or boride, mostly measured as liquid drops and then raised by 28% (the median by which the solid metals' calculated surface energies exceed their liquids' measured surface tensions), were 1.3 J/m² too high on average, and their differences hardly beat predicting none (1.15 against 1.26 J/m²). The work functions of 41 faces, nearly all of elements, were 0.31 eV off, and 0.11 eV too low on average. Works between other compounds, and the distance, are unchecked. About a fifth of the library was added after this comparison: most of its magnets, ordered alloys and semimetals, every crystal of over 24 atoms, and those with Pr, Nd or a noble gas.", "properties": {"work of separation": {"bar": "missed, with an error in a change of 1.18 J/m², against a bar of 0.45 and 1.44 for predicting no change", "least_change_taken_as_resolved": "1.45 J/m²"}, "contact potential": {"bar": "missed, with an error in a change of 0.41 eV, against a bar of 0.30 and 0.82 for predicting no change", "least_change_taken_as_resolved": "0.45 eV"}}}, "warnings": ["Nothing tests whether the two crystals would react, or whether this interface could be grown. Other faces, endings or oxygen contents can give very different values."], "substrate": {"formula": "Ti3O", "space_group": "P-31c", "lattice_lengths_A": [5.127, 5.127, 9.462], "face": "(0001)", "cells_in_the_ending": 1, "outer_planes_before_relaxing": "Ti₃, Ti₃ at 2.2 Å", "bare_work_function_eV": 4.68}, "film": {"formula": "Mo2GaC", "space_group": "P6_3/mmc", "lattice_lengths_A": [3.046, 3.046, 13.104], "face": "(0001)", "cells_in_the_ending": 1, "outer_planes_before_relaxing": "Mo, C at 1.2 Å, Mo at 2.3 Å", "bare_work_function_eV": 4.85}, "fit": "3 cells of Mo₂GaC(0001) on 1 of Ti₃O(0001), with [1-100] along [11-20], in 22.8 Å² and 48 atoms; the film is strained by −2.8% and −2.8% in the plane and +4.1% along its normal", "values": {"work_of_separation_J_per_m2": 5.76, "shortest_distance_across_A": 2.77, "contact_potential_eV": 0.16}, "standard_errors": {}, "definitions": {"work_of_separation_J_per_m2": "The energy to part the interface into two relaxed slabs, with the film still strained.", "shortest_distance_across_A": "The shortest distance between an atom of the substrate and one of the film.", "contact_potential_eV": "The film's work function less the substrate's, on the bare faces that join."}, "search": ["the learned potential PET-MAD, with D3's dispersion, relaxed 96 placings of 6 pairs of endings, and has a work of separation of 6.40 J/m² for this one", "Ti₃O ends, before relaxing and in one cell of its face, in Ti₃, Ti₃ at 2.2 Å", "Mo₂GaC ends, before relaxing and in one cell of its face, in Mo, C at 1.2 Å, Mo at 2.3 Å"], "other_endings": [], "bonding": "shortest distance across 2.77 Å (Mo–Ti, the film's atom first); contacts within 1.17 times their covalent radii and 0.7 Å of both atoms' shortest: Mo–Ti 39.5 per nm² at 2.77–3.21 Å", "structure": {"cell_A": [[5.127, 0.0, 0.0], [-2.563, 4.44, 0.0], [0.0, 0.0, 40.32]], "symbols": "O O Ti Ti Ti Ti Ti Ti O O Ti Ti Ti Ti Ti Ti O O Ti Ti Ti Ti Ti Ti Ga Mo C Mo Ga Mo C Mo Ga Mo C Mo Ga Mo C Mo Ga Mo C Mo Ga Mo C Mo", "substrate_atoms": 24, "positions_from_the_learned_potential_A": [[2.56, 4.44, 6.99], [2.56, 1.48, 6.99], [3.34, 2.96, 7.94], [3.45, 0.07, 7.94], [0.89, 1.42, 7.94], [-0.83, 1.48, 10.2], [-0.87, 4.42, 10.2], [1.7, 2.98, 10.2], [2.56, 4.44, 11.43], [0.0, 2.96, 11.44], [0.83, 1.48, 12.69], [0.87, 4.41, 12.69], [-1.69, 2.98, 12.69], [1.74, 2.96, 14.9], [1.7, 0.03, 14.9], [4.26, 1.46, 14.9], [-0.0, 0.01, 16.15], [2.57, 1.48, 16.16], [3.4, 2.97, 17.39], [3.43, 0.02, 17.39], [0.87, 1.46, 17.39], [-0.85, 1.49, 19.65], [1.71, 0.01, 19.65], [1.71, 2.96, 19.65], [-0.82, 1.47, 33.33], [-2.53, 4.43, 31.2], [0.88, 1.47, 29.97], [-0.83, 1.47, 28.72], [-2.54, 4.43, 26.58], [-0.83, 1.47, 24.43], [0.88, 1.47, 23.18], [-2.54, 4.43, 21.96], [1.75, 2.95, 33.33], [2.6, 1.47, 31.2], [-1.68, 2.95, 29.97], [1.73, 2.95, 28.72], [2.59, 1.47, 26.58], [1.73, 2.95, 24.44], [-1.69, 2.95, 23.18], [2.59, 1.47, 21.96], [-0.82, 4.43, 33.33], [0.03, 2.95, 31.2], [0.88, 4.43, 29.97], [-0.83, 4.43, 28.72], [0.03, 2.95, 26.58], [-0.83, 4.43, 24.44], [0.88, 4.43, 23.18], [0.02, 2.95, 21.97]], "relaxed_positions_A": [[2.56, 4.44, 6.99], [2.56, 1.48, 6.99], [3.34, 2.96, 7.94], [3.45, 0.07, 7.94], [0.89, 1.42, 7.94], [-0.83, 1.48, 10.2], [-0.87, 4.42, 10.2], [1.7, 2.98, 10.2], [2.56, 4.44, 11.43], [0.0, 2.96, 11.44], [0.83, 1.48, 12.69], [0.87, 4.41, 12.69], [-1.69, 2.98, 12.69], [1.73, 2.99, 14.91], [1.68, 0.06, 14.91], [4.24, 1.48, 14.91], [-0.02, 0.03, 16.16], [2.55, 1.52, 16.16], [3.37, 3.0, 17.41], [3.41, 0.06, 17.42], [0.85, 1.5, 17.41], [-0.86, 1.51, 19.67], [1.69, 0.03, 19.68], [1.7, 2.98, 19.67], [-0.62, 1.1, 33.33], [-2.33, 4.06, 31.2], [1.08, 1.09, 29.97], [-0.63, 1.09, 28.72], [-2.34, 4.06, 26.58], [-0.62, 1.08, 24.44], [1.09, 1.08, 23.21], [-2.32, 4.03, 21.99], [1.95, 2.58, 33.33], [2.8, 1.1, 31.2], [-1.48, 2.57, 29.97], [1.94, 2.57, 28.72], [2.79, 1.1, 26.58], [1.94, 2.56, 24.44], [-1.47, 2.56, 23.21], [2.8, 1.07, 22.0], [-0.62, 4.06, 33.33], [0.23, 2.58, 31.2], [1.08, 4.05, 29.97], [-0.63, 4.05, 28.72], [0.23, 2.58, 26.58], [-0.62, 4.04, 24.44], [1.09, 4.04, 23.21], [0.24, 2.55, 21.99]], "largest_force_eV_per_A": 0.034}, "run_times": ["structure search with the learned potential PET-MAD and D3 (48 atoms): 108 s on 16 vCPUs (AMD EPYC).", "r²SCAN+rVV10 relaxation of a slab in our DFT code, 3 runs (24 to 48 atoms): 21 to 188 s each on 16 vCPUs (AMD EPYC).", "r²SCAN+rVV10 single point of a slab in our DFT code, 3 runs (24 to 48 atoms): 24 to 104 s each on 16 vCPUs (AMD EPYC)."]}